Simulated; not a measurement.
{"formula": "PdPt6Zn5", "space_group": "Immm", "property": "plasma frequency and Fermi velocity", "method": {"name": "r²SCAN", "program": "The DFT code and BoltzTraP2 26.3.1", "known_error": "In our tests on 28 metals, its plasma frequencies missed the measured ones by 13% in the median and were mostly too high, most of all in the magnets Fe and FeSn, at 1.7 and 2.6 times the measured."}, "notes": ["BoltzTraP2 interpolated the bands from 1319 irreducible k-points. The sums over the Fermi surface are at 300 K, without spin–orbit coupling. The plasma frequency is Drude's, unscreened. All electrons are taken to have one mean free path λ, which isn't calculated. Correlations that make electrons heavier are left out."], "structure": {"cell": {"a": 4.024, "b": 7.176, "c": 11.915}, "sites": [["Pd", "2a", 0, 0, 0], ["Pt", "4h", 0, 0.2312, 0.5], ["Pt", "8l", 0, 0.262, 0.169], ["Zn", "2d", 0.5, 0, 0.5], ["Zn", "4i", 0, 0, 0.3265], ["Zn", "4j", 0.5, 0, 0.155]], "relaxed_in": "r²SCAN", "starting_structure": "a calculated one from the Alexandria database"}, "values": {"plasma_frequency_eV": 5.4, "rms_fermi_velocity_1e5_m_per_s": 6.96, "resistivity_times_mean_free_path_1e-16_ohm_m2": 12.5, "lowest_plasma_frequency_eV": 4.87, "highest_plasma_frequency_eV": 5.74, "resistivity_times_mean_free_path_along_best_axis_1e-16_ohm_m2": 10.7, "resistivity_times_mean_free_path_along_worst_axis_1e-16_ohm_m2": 14.9}, "ground_state": {"method": "r²SCAN", "program": "dft", "energy_above_hull_meV_per_atom": 0, "magnetic_order": "none"}, "notes_on_the_results": {"notes": ["The plasma frequency is 5.74 eV along b, 5.55 along a and 4.87 along c, with a root mean square of 5.40. On their own k-mesh, these sums have 0.33 states per eV and atom at the Fermi level.", "The resistivity times λ is 10.7 × 10⁻¹⁶ Ω m² along b, 12.7 along a and 14.9 along c, with a harmonic mean of 12.5."]}, "run_times": {"this_property": ["r²SCAN single point with band energies, 8 runs (12 atoms, 300 k-points): from 13 s (bands at 93 k-points) to 31 s (bands at 560 k-points) on 16 vCPUs (AMD EPYC), summing to 3.1 min.", "BoltzTraP2, band interpolation and Boltzmann transport, 4 runs (12 atoms, 6 bands): from 10 s (93 irreducible k-points) to 15 s (1,319 irreducible k-points) on 4 vCPUs (AMD EPYC), summing to 48 s.", "Together these used 53 vCPU-minutes."]}}